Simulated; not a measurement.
{"formula": "CsBi2Cl7", "space_group": "Cmmm", "property": "electric field gradients and quadrupole couplings", "method": {"name": "r²SCAN+rVV10", "program": "dft", "known_error": "In our tests on 74 crystals, 83 quadrupole couplings of various elements lay typically 10% from the measured ones, and within 25% four times in five, though small ones can be far off."}, "notes": ["The gradients are for atoms at rest. Vzz is the tensor's principal value of largest size. A coupling is the size of eQVzz/h, for the isotope's tabulated quadrupole moment Q (Stone, IAEA, INDC(NDS)-0833, 2021, and for Bi arXiv:2503.19488). A site's number counts its element's sites in the structure's order. The gradients are calculated with harder PAW data than usual, which can change the gradients at elements other than Bi by about a tenth.", "Spin–orbit coupling is left out, which can move the gradients at and beside Bi. In our tests it moved some heavy elements' by next to nothing, and Bi's in Bi₂Se₃ by over half.", "The remaining notes are on the crystal's structure and ground state.", "Without spin–orbit coupling, the gap in r²SCAN+rVV10 of a compound of Pb, Bi or Po can be far wider than the real one, as it is in PbTe and Bi₂Te₃.", "With spin–orbit coupling a gap in r²SCAN+rVV10 is usually too narrow, so it needn't be nearer the real one than the gap without."], "caution": "Some of these results are doubtful; see the notes after them.", "values": {"sites": {"Cs": {"Vzz_1e21_V_per_m2": -3.75, "asymmetry": 0.93, "isotope": "133Cs", "quadrupole_coupling_size_MHz": 0.311, "highest_NQR_line_MHz": 0.061}, "Bi": {"Vzz_1e21_V_per_m2": 11.1, "asymmetry": 0.85, "Vzz_axis": "along c (towards a neighbouring Cl)", "isotope": "209Bi", "quadrupole_coupling_size_MHz": 113, "highest_NQR_line_MHz": 17.7}, "Cl1": {"Vzz_1e21_V_per_m2": 15.9, "asymmetry": 0.39, "isotope": "35Cl", "quadrupole_coupling_size_MHz": 31.4, "highest_NQR_line_MHz": 16.1}, "Cl2": {"Vzz_1e21_V_per_m2": 17.2, "asymmetry": 0.07, "isotope": "35Cl", "quadrupole_coupling_size_MHz": 33.9, "highest_NQR_line_MHz": 17.0}, "Cl3": {"Vzz_1e21_V_per_m2": 7.06, "asymmetry": 0.84, "isotope": "35Cl", "quadrupole_coupling_size_MHz": 14.0, "highest_NQR_line_MHz": 7.75}}}, "structure": {"cell": {"a": 8.629, "b": 13.801, "c": 5.39}, "sites": [["Cs", "2a", 0, 0, 0], ["Bi", "4j", 0, 0.2996, 0.5], ["Cl", "2c", 0.5, 0, 0.5], ["Cl", "4i", 0, 0.2826, 0], ["Cl", "8q", 0.1878, 0.137, 0.5]], "relaxed_in": "r²SCAN+rVV10", "starting_structure": "a calculated one from the Alexandria database"}, "ground_state": {"method": "r²SCAN+rVV10", "program": "dft", "energy_above_hull_meV_per_atom": 47, "magnetic_order": "none"}, "notes_on_the_results": {"notes": ["By Löwdin's projections, Bi's p orbital along the axis of Vzz holds 0.57 electrons, and the two across it 0.61 each on average. These counts move charge from anions to cations, so they compare only between sites with like neighbours, and to about 0.03 electron. In our tests an imbalance of under 0.2 electron followed the gradient poorly.", "Where the asymmetry is near 1, Vzz's sign and axis say little.", "The remaining notes are on the crystal's structure and ground state.", "The crystal lies 47 meV per atom above another structure of this formula, one built by analogy with a form of CsSm₂Cl₇, in space group Pnma."]}, "run_times": {"this_property": ["r²SCAN+rVV10 single point with electric field gradients (10 atoms, 120 k-points, 800 eV cutoff): 66 s on 4 vCPUs (Intel Xeon).", "r²SCAN+rVV10 single point (10 atoms, 120 k-points): 27 s on 4 vCPUs (Intel Xeon).", "Together these used 6.2 vCPU-minutes."]}}